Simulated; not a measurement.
{"formula": "Co5Ir3", "space_group": "C2/c", "property": "orbital make-up of the electronic states", "method": {"name": "r²SCAN, with Löwdin's projections of the states", "program": "our DFT code", "known_error": "In our tests on 61 crystals, our DFT code and VASP agreed within 0.05 eV on a centre and 1 point on a share nine times in ten, but another choice of orbitals often changes a share by 10 to 60% of itself, and typically moves a centre by 0.1 eV, or by 0.3 for an early metal's d and 0.7 for a metal's p."}, "notes": ["Our DFT code projects the states on free atoms' orbitals, made orthogonal by Löwdin's method, and our own script averages over energy, so counts and shares are approximate.", "A shell's centre is the mean energy of the middle 80% of its filled states, over all its element's atoms, and its marks are the means around their 10% and 90% points. Its count includes its share of the bonds, so a formally empty shell has one too.", "Energies are from the Fermi level, and states are counted down to −12 eV. A shell may have gaps between its marks, so its centre is a mean and needn't be a level. Weight in a distant band can pull a mark far out, and the centre too.", "Densities of states are of both spins, and are converged to about 5%, except beside narrow peaks and in dips. Those at the Fermi level are averaged over about 0.1 eV, so beside a steep edge they take in its tail.", "The rest of the states lies in shells that aren't named, such as most elements' outer s, or in no orbital, as between the atoms. Most metals' empty p shells aren't projected on, so their neighbours' counts and shares take in part of that weight.", "These states are calculated without spin–orbit coupling, which would split Ir 5d.", "The remaining notes are on the crystal's structure and ground state.", "r²SCAN puts the magnetic metals Cr, Fe and Co too low in energy beside many of their compounds, so one that has been made can seem unstable, most of all where that element is among its competing phases.", "r²SCAN can give a metal moments that are too large, or that the real one lacks, and can choose the wrong order."], "values": {"filled_shells": {"Co 3d": {"electrons_per_atom": 7.7, "centre_eV": -2.68, "lower_mark_eV": -5.0, "upper_mark_eV": -0.7}, "Ir 5d": {"electrons_per_atom": 8.0, "centre_eV": -3.69, "lower_mark_eV": -6.2, "upper_mark_eV": -0.8}}, "states_at_the_fermi_level_per_eV_per_atom": 0.9, "mean_states_per_eV_per_atom_in_ranges_from_the_fermi_level": {"−1.5 to 0 eV": 1.33, "−0.3 to 0 eV": 0.98, "0 to 0.3 eV": 0.86, "0 to 1.5 eV": 1.03}, "shares_at_the_fermi_level_percent": {"Co 3d": 59, "Ir 5d": 34, "the rest": 7}, "states_at_the_fermi_level_per_eV_per_atom_of_its_element": {"Co 3d": 0.84, "Ir 5d": 0.82}}, "structure": {"cell": {"a": 9.819, "b": 9.059, "c": 4.908, "beta": 116.07}, "sites": [["Co", "4e", 0, 0.0421, 0.25], ["Co", "8f", 0.1269, 0.29, 0.4979], ["Co", "8f", 0.2471, 0.0426, 0.7382], ["Ir", "4e", 0, 0.5409, 0.25], ["Ir", "8f", 0.1256, 0.2034, 0.0057]], "relaxed_in": "r²SCAN", "starting_structure": "a calculated one from the Alexandria database"}, "ground_state": {"method": "r²SCAN", "program": "our DFT code", "energy_above_hull_meV_per_atom": 34, "magnetic_order": "ferromagnetic"}, "notes_on_the_results": {"notes": ["Within 1.5 eV of the Fermi level the density of states, per eV and atom and averaged over about 0.1 eV, is highest (1.63) at −0.90 eV. Within 1.5 eV of the Fermi level it is lowest (0.76) at +0.45 eV."]}, "run_times": {"this_property": ["Our DFT code, r²SCAN single point with density of states (16 atoms, 288 k-points, 1,815-point k-mesh for the density of states, spin-polarised): 3.7 min on 16 vCPUs (AMD EPYC)."]}}